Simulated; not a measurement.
{"formula": "NaGaTe2", "space_group": "I4/mcm", "property": "orbital make-up of the electronic states", "method": {"name": "r²SCAN+rVV10, with Löwdin's projections of the states", "program": "our DFT code", "known_error": "In our tests on 61 crystals, our DFT code and VASP agreed within 0.05 eV on a centre and 1 point on a share nine times in ten, but another choice of orbitals often changes a share by 10 to 60% of itself, and typically moves a centre by 0.1 eV, or by 0.3 for an early metal's d and 0.7 for a metal's p."}, "notes": ["Our DFT code projects the states on free atoms' orbitals, made orthogonal by Löwdin's method, and our own script averages over energy, so counts and shares are approximate.", "A shell's centre is the mean energy of the middle 80% of its filled states, over all its element's atoms, and its marks are the means around their 10% and 90% points. Its count includes its share of the bonds, so a formally empty shell has one too.", "Energies are from the valence-band top, and states are counted down to −17 eV. A shell may have gaps between its marks, so its centre is a mean and needn't be a level. Weight in a distant band can pull a mark far out, and the centre too.", "The shares of the highest filled and the lowest empty state are means over any states that are degenerate with them. Those within 0.3 eV can differ, since a flatter band nearby can outweigh that state.", "The rest of the states lies in shells that aren't named, such as most elements' outer s, or in no orbital, as between the atoms. Most metals' empty p shells aren't projected on, so their neighbours' counts and shares take in part of that weight.", "These states are calculated without spin–orbit coupling, which would split Te 5p."], "caution": "The crystal's structure or ground state is in some doubt; see the notes after the results.", "values": {"filled_shells": {"Ga 4s": {"electrons_per_atom": 1.2, "centre_eV": -6.64, "lower_mark_eV": -11.7, "upper_mark_eV": -3.9}, "Ga 4p": {"electrons_per_atom": 1.9, "centre_eV": null, "lower_mark_eV": null, "upper_mark_eV": -1.3}, "Te 5s": {"electrons_per_atom": 1.7, "centre_eV": -10.57, "lower_mark_eV": -11.8, "upper_mark_eV": -6.3}, "Te 5p": {"electrons_per_atom": 4.5, "centre_eV": -2.06, "lower_mark_eV": -4.8, "upper_mark_eV": -0.6}}, "shares_within_0.3_eV_of_the_valence_band_top_percent": {"Te 5p": 96, "Ga 4p": 2, "Te 5s": 1, "the rest": 2}, "shares_within_0.3_eV_of_the_conduction_band_bottom_percent": {"Ga 4s": 44, "Te 5p": 41, "Ga 4p": 2, "the rest": 12}, "shares_of_the_highest_filled_state_percent": {"Te 5p": 97, "Ga 4p": 1, "Te 5s": 1, "the rest": 1}, "shares_of_the_lowest_empty_state_percent": {"Ga 4s": 47, "Te 5p": 39, "the rest": 13}}, "structure": {"cell": {"a": 8.152, "c": 6.812}, "sites": [["Na", "4a", 0, 0, 0.25], ["Ga", "4b", 0, 0.5, 0.25], ["Te", "8h", 0.1756, 0.6756, 0]], "relaxed_in": "r²SCAN+rVV10", "starting_structure": "a calculated one from the Alexandria database"}, "ground_state": {"method": "r²SCAN+rVV10", "program": "our DFT code", "energy_above_hull_meV_per_atom": 0, "magnetic_order": "none"}, "notes_on_the_results": {"notes": ["Part of Ga 4p lies far down, among the s bands, which pull its lower mark down to −11.0 eV, and can pull its centre too, which comes out at −4.80 eV, so neither is given as a value.", "The remaining notes are on the crystal's structure and ground state.", "The crystal's relaxation began in space group C2/c with 8 atoms in the primitive cell, and ended within 0.03 Å of the higher symmetry of space group I4/mcm.", "An estimate puts this formula's other structure higher. It rests on a stored DFT result in our DFT code's r²SCAN, shifted by a fit to the scale of our DFT code's r²SCAN+rVV10. Only the shift depends on a structure that a learned potential relaxed.", "In r²SCAN+rVV10, a gap as narrow as this crystal's is often half the real one, or less."]}, "run_times": {"this_property": ["Our DFT code, r²SCAN+rVV10 single point with density of states (8 atoms, 6×6×6 k-mesh, 11×11×11 k-mesh for the density of states): 18 s on 16 vCPUs (AMD EPYC)."]}}